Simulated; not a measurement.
{"formula": "Sr2InSnSe5", "space_group": "Cmc2_1", "property": "relaxed structure and formation energy", "method": {"name": "r²SCAN+rVV10", "program": "dft"}, "notes": ["A learned potential took the relaxation's first steps, and DFT finished it. No distortion of lower symmetry was looked for, except any that an order of spins or orbitals brings, so the crystal may be unstable against one.", "The values with spin–orbit coupling rest on a further run, with no atom moved. All the others leave it out.", "The hull is built from a list of measured and predicted phases of these elements, in the same method. Most of those were relaxed by a learned potential and then loosely by DFT, which in a few left the potential's cell as it was.", "The states at the Fermi level are averaged over about 0.1 eV.", "A label such as Sr1 counts that element's sites, in the structure's order.", "The formation energy is relative to fcc Sr (ferromagnetic in r²SCAN+rVV10, unlike the real metal; the moments lower that metal by about 8 meV per Sr atom), fcc In, grey Sn and trigonal Se.", "Our list of phases has no other structure of this formula, so none was compared."], "structure": {"cell": {"a": 4.165, "b": 18.614, "c": 12.763}, "sites": [["Sr", "4a", 0, 0.1097, 0], ["Sr", "4a", 0, 0.127, 0.3695], ["In", "4a", 0, 0.4392, 0.2322], ["Sn", "4a", 0, 0.2218, 0.6542], ["Se", "4a", 0, 0.0478, 0.6141], ["Se", "4a", 0, 0.2782, 0.0052], ["Se", "4a", 0, 0.3066, 0.3115], ["Se", "4a", 0, 0.3629, 0.6805], ["Se", "4a", 0, 0.4975, 0.9077]], "relaxed_in": "r²SCAN+rVV10", "before_relaxation": {"source": "a calculated one from the Alexandria database", "space_group": "Cmc2_1", "cell": {"a": 4.208, "b": 18.936, "c": 12.898}, "sites": [["Sr", "4a", 0, 0.1092, 0], ["Sr", "4a", 0, 0.1258, 0.3673], ["In", "4a", 0, 0.4384, 0.2295], ["Sn", "4a", 0, 0.2221, 0.6511], ["Se", "4a", 0, 0.0483, 0.6101], ["Se", "4a", 0, 0.277, 0.0004], ["Se", "4a", 0, 0.307, 0.3088], ["Se", "4a", 0, 0.3629, 0.679], ["Se", "4a", 0, 0.4981, 0.9053]]}}, "values": {"formation_energy_eV_per_atom": -1.353, "energy_above_hull_meV_per_atom": 39, "cohesive_energy_eV_per_atom": 3.97, "band_gap_eV": 0.0, "states_at_fermi_level_per_eV_per_atom": 0.43, "unenhanced_sommerfeld_coefficient_mJ_per_K2_per_mol_of_atoms": 1.0, "density_g_per_cm3": 5.4, "volume_Å3_per_atom": 27.48, "magnetic_order": "none", "formation_energy_with_spin_orbit_eV_per_atom": -1.351, "band_gap_with_spin_orbit_eV": 0.0, "states_at_fermi_level_with_spin_orbit_per_eV_per_atom": 0.42, "dimensions_of_bonding": 3, "is_polar": true, "nearest_neighbours_Å": {"In–Se": 2.53, "Sn–Se": 2.65, "Sr–Se": 3.14}, "neighbours": {"Sr1 and Sr2": "8 Se at 3.14 to 3.54 Å", "In": "4 Se (1 at 2.53, 2 at 2.58 and 1 at 2.67 Å) [InSe₄ tetrahedron, angles 95 to 118°]", "Sn": "6 Se at 2.65 to 3.28 Å", "Se1": "2 In at 2.58 Å (107° apart), 2 Sr at 3.27 and 3.45 Å and 1 Sn at 3.28 Å", "Se2": "2 Sn at 2.82 Å (95° apart) and 3 Sr (1 at 3.14 and 2 at 3.23 Å)", "Se3": "1 In at 2.67 Å, 2 Sn at 2.94 Å and 3 Sr (1 at 3.42 and 2 at 3.54 Å)", "Se4": "1 Sn at 2.65 Å and 4 Sr (2 at 3.15 and 2 at 3.19 Å)", "Se5": "1 In at 2.53 Å and 4 Sr (2 at 3.15 and 2 at 3.18 Å)"}, "shortest_distances_of_other_pairs_Å": {"In–Sn": 3.78}, "lowest_mixture_of_other_formulas": [{"formula": "SrIn2Se4", "space_group": "Fddd", "share_of_atoms": 0.389, "formation_energy_eV_per_atom": -1.206, "structure_is_from": "the Materials Project"}, {"formula": "SrSe", "space_group": "Fm-3m", "share_of_atoms": 0.333, "formation_energy_eV_per_atom": -2.388, "structure_is_from": "the Materials Project"}, {"formula": "SnSe2", "space_group": "P-3m1", "share_of_atoms": 0.167, "formation_energy_eV_per_atom": -0.443, "structure_is_from": "the Materials Project"}, {"formula": "SnSe", "space_group": "Pnma", "share_of_atoms": 0.111, "formation_energy_eV_per_atom": -0.478, "structure_is_from": "the Materials Project"}], "energy_above_that_mixture_meV_per_atom": 39}, "notes_on_the_results": {"notes": ["Through its 8 Se, Sr1 shares faces with 3 Sr, edges with 3 Sr, 2 In and 3 Sn, and corners with 4 Sr, 2 In and 3 Sn. Through its 8 Se, Sr2 shares faces with 3 Sr and 1 Sn, edges with 3 Sr and 2 Sn, and corners with 4 Sr, 5 In and 2 Sn. Through its 4 Se, In shares edges with 2 Sr and 2 Sn, and corners with 7 Sr and 2 In (In–Se–In 107°). Through its 6 Se, Sn shares a face with 1 Sr, edges with 5 Sr, 2 In and 2 Sn, and corners with 5 Sr.", "No lower state came from starting with parallel or opposed spins. The first, coarse run had moments, which died in the relaxation."], "on_the_method": {"known_error": "On compounds with a large volume per atom in our tests, it missed measured formation enthalpies by 0.06 eV per atom and volumes by 1.7% on average. Its competing phases and elements may have used any of our builds. Put on one zero, their energies agreed within 0.13 meV per atom in nine of ten, but about one magnetic run in fifty ended in another state."}}, "run_times": {"relaxation_and_ground_state": ["The learned potential PET-MAD, first guess at the structure, which DFT may not use (18 atoms): 10 s on 4 vCPUs (Intel Xeon).", "r²SCAN+rVV10 single point (18 atoms, 20 k-points, spin-polarised): 43 s on 4 vCPUs (AMD EPYC).", "r²SCAN+rVV10 single point, 8 runs: from 13 s (18 atoms, 80 k-points, light settings) to 68 s (36 atoms, 40 k-points, spin-polarised, light settings) on 16 vCPUs (AMD EPYC), summing to 5.0 min.", "r²SCAN+rVV10 relaxation, 2 runs (18 atoms, 80 k-points, spin-polarised, 6 steps): 88 s to 1.9 min each on 16 vCPUs (AMD EPYC).", "r²SCAN+rVV10 single point with band energies (18 atoms, 120 k-points, bands at 118 k-points): 48 s on 16 vCPUs (AMD EPYC).", "r²SCAN+rVV10 single point with density of states (18 atoms, 81 k-points, 648-point k-mesh for the density of states): 45 s on 16 vCPUs (AMD EPYC).", "r²SCAN+rVV10+SOC single point with density of states (18 atoms, 81 k-points, 648-point k-mesh for the density of states): 2.2 min on 16 vCPUs (AMD EPYC).", "Together these used 3.3 vCPU-hours."]}}